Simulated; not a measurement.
{"formula": "La2Rh2Zn", "space_group": "Immm", "property": "relaxed structure and formation energy", "method": {"name": "r²SCAN", "program": "dft", "known_error": "On alloys and other crystals with few anions or none in our tests, it missed measured formation enthalpies by 0.05 eV per atom and volumes by 1.5% on average. Its competing phases and elements may have used any of our builds. Put on one zero, their energies agreed within 0.13 meV per atom in nine of ten, but about one magnetic run in fifty ended in another state."}, "notes": ["A learned potential took the relaxation's first steps, and DFT finished it. No distortion of lower symmetry was looked for, except any that an order of spins or orbitals brings, so the crystal may be unstable against one.", "The hull is built from a list of measured and predicted phases of these elements, in the same method. Most of those were relaxed by a learned potential and then loosely by DFT, which in a few left the potential's cell as it was.", "In our tests the cohesive energies of 22 transition metals missed by 0.4 eV per atom on average, and a compound carries its elements' errors in proportion.", "The states at the Fermi level are averaged over about 0.1 eV.", "The formation energy is relative to double hcp La, fcc Rh and hcp Zn."], "structure": {"cell": {"a": 4.346, "b": 5.956, "c": 8.462}, "sites": [["La", "4i", 0, 0, 0.3022], ["Rh", "4g", 0, 0.248, 0], ["Zn", "2b", 0, 0.5, 0.5]], "relaxed_in": "r²SCAN", "before_relaxation": {"source": "a guess, made by putting other elements into a structure that a learned potential had relaxed, and scaling its cell", "space_group": "Immm", "cell": {"a": 4.277, "b": 6.115, "c": 8.425}, "sites": [["La", "4i", 0, 0, 0.2975], ["Rh", "4g", 0, 0.2661, 0], ["Zn", "2b", 0, 0.5, 0.5]]}}, "values": {"formation_energy_eV_per_atom": -0.717, "energy_above_hull_meV_per_atom": 30, "cohesive_energy_eV_per_atom": 4.76, "band_gap_eV": 0.0, "states_at_fermi_level_per_eV_per_atom": 0.75, "unenhanced_sommerfeld_coefficient_mJ_per_K2_per_mol_of_atoms": 1.77, "density_g_per_cm3": 8.32, "volume_Å3_per_atom": 21.9, "magnetic_order": "none", "dimensions_of_bonding": 3, "is_polar": false, "nearest_neighbours_Å": {"Rh–Zn": 2.63, "La–Rh": 2.95}, "neighbours": {"La": "6 Rh (2 at 2.95 and 4 at 3.13 Å), 5 La (1 at 3.35 and 4 at 3.79 Å) and 4 Zn (2 at 3.36 and 2 at 3.42 Å)", "Rh": "2 Zn at 2.63 Å (112° apart), 6 La (2 at 2.95 and 4 at 3.13 Å) and 2 Rh at 2.95 and 3.00 Å", "Zn": "4 Rh at 2.63 Å and 8 La (4 at 3.36 and 4 at 3.42 Å) [icosahedron]"}, "lowest_mixture_of_other_formulas": [{"formula": "LaRhZn", "space_group": "Pnma", "share_of_atoms": 0.6, "formation_energy_eV_per_atom": -0.704, "structure_is_from": "the Materials Project"}, {"formula": "LaRh", "space_group": "P6_3/mmc", "share_of_atoms": 0.4, "formation_energy_eV_per_atom": -0.812, "structure_is_from": "Alexandria"}], "energy_above_that_mixture_meV_per_atom": 30}, "notes_on_the_results": {"notes": ["Learned potentials relaxed some other structures of this formula and put them higher, and DFT didn't calculate them, so one may still be lower. The nearest are in space groups C2/c and P4/mbm, and are estimated to lie about 5 and 85 meV per atom higher.", "The relaxed crystal is itself among the listed phases, one from Alexandria.", "No lower state came from starting with parallel or opposed spins."]}, "run_times": {"relaxation_and_ground_state": ["The learned potential PET-MAD, first guess at the structure, which DFT may not use (5 atoms): 19 s on 4 vCPUs (AMD EPYC).", "r²SCAN single point, 10 runs: from 8 s (5 atoms, 288 k-points, spin-polarised, light settings) to 26 s (5 atoms, 96 k-points, spin-polarised) on 4 vCPUs (Intel Xeon), summing to 2.8 min.", "r²SCAN single point, 2 runs (10 atoms, spin-polarised, light settings): 8 s (180 k-points) and 8 s (144 k-points) on 16 vCPUs (AMD EPYC).", "r²SCAN relaxation (5 atoms, 432 k-points, 5 steps): 32 s on 4 vCPUs (Intel Xeon).", "r²SCAN single point with band energies (5 atoms, 576 k-points, bands at 322 k-points): 32 s on 4 vCPUs (Intel Xeon).", "Together these used 21 vCPU-minutes."]}}